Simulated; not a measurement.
{"formula": "BaV2O6", "space_group": "C222", "property": "a calculation that gave no result", "of": {"calculation": "a search for hops corrected by DFT", "settings": {"ion": "O", "by": "vacancy", "directions": 1}}, "method": {"name": "a search for hops corrected by DFT, for the crystal as relaxed in r²SCAN", "program": "UPET 0.3.1, and the DFT code"}, "notes": ["The remaining notes are on the crystal's structure and ground state.", "In our tests on thirteen oxides of pentavalent V, the gap in r²SCAN was from 13% narrower than the measured one to 30% wider, and more often wider."], "caution": "The crystal's structure or ground state is in some doubt; see the notes after the results.", "structure": {"cell": {"a": 8.479, "b": 12.667, "c": 7.929}, "sites": [["Ba", "2a", 0, 0, 0], ["Ba", "4h", 0, 0.1638, 0.5], ["V", "4k", 0.25, 0.25, 0.9346], ["V", "8l", 0.176, 0.4265, 0.2599], ["O", "4j", 0, 0.5, 0.2464], ["O", "8l", 0.094, 0.2257, 0.8178], ["O", "8l", 0.1671, 0.001, 0.7005], ["O", "8l", 0.1686, 0.3402, 0.4124], ["O", "8l", 0.2244, 0.3668, 0.0615]], "relaxed_in": "r²SCAN", "starting_structure": "a calculated one from the Materials Project"}, "ground_state": {"method": "r²SCAN", "program": "dft", "energy_above_hull_meV_per_atom": 0, "magnetic_order": "none"}, "notes_on_the_results": {"notes": ["No barrier is given for O by vacancies, since one candidate hop's saddle wasn't reached or wasn't sought, and the learned potential's rough energy halfway along it leaves open that this hop gives a lower path. The search ran in the learned potential PET-OMat, in a supercell of 108 atoms that repeats every 11.6 Å, with the crystal's lattice held. The vacancy is made by removing O²⁻, against a uniform background charge. As the potential relaxes it in this supercell, without DFT, the vacancy is lowest at O3 (1 atom of V has moved 1.1 Å). It is 0.39 eV higher at O2 (1 atom of V has moved 1.1 Å), 0.66 eV higher at O4 (1 atom of V has moved 1.1 Å) and 2.88 eV higher at O1. A plain vacancy at O5 isn't stable. In r²SCAN, O3 is the lowest, and O2 is 0.13 eV higher. Energies are counted from the vacancy's lowest form, and the potential's values, in the same supercell, are in brackets. Those values and all of the potential's other figures below come from structures that the potential relaxed and DFT didn't. The vacancy's hops calculated in r²SCAN are one from O2 to O2, of 2.72 Å in the ab plane, with its saddle at 0.49 eV (0.62); one from O2 to O2, of 3.30 Å along ⟨102⟩, at 0.51 eV (0.62). The potential's own energies, on structures that it relaxed and DFT didn't, give 0.62 eV in this supercell. Taken as they stand, DFT's give a path along a at 0.51 eV. That figure fails a check, so it may be far off, and doesn't count as a value. Within one search, any second potential only recalculates the energies, with no atom moved, and its figures aren't given here.", "The remaining notes are on the crystal's structure and ground state.", "Only estimates put some other structures of this formula higher, so one may still be lower. They rest partly on a stored DFT result in the DFT code's r²SCAN+rVV10, shifted by a fit to the scale of the DFT code's r²SCAN, and partly on a structure that a learned potential relaxed, and DFT didn't."]}, "run_times": {"this_calculation": ["The learned potential PET-MAD, relaxations and nudged elastic bands for a vacancy's hops, then single points of the smaller cell in PET-OMat (107 atoms, at least 14 paths, minima and saddles relaxed again with 323 atoms): 2.2 h on 16 vCPUs (AMD EPYC).", "The learned potential PET-OMat, relaxations and nudged elastic bands for a vacancy's hops, then single points of the smaller cell in PET-MAD (107 atoms, at least 15 paths, minima and saddles relaxed again with 323 atoms): 2.2 h on 16 vCPUs (AMD EPYC).", "The learned potential PET-OMat, finite-difference Hessian to precondition DFT's steps, 4 runs (107 atoms): 62 to 70 s each on 4 vCPUs (Intel Xeon), summing to 4.4 min.", "r²SCAN single point, 23 runs (107 atoms, 1 k-point, charged cell): 14 to 26 s each on 16 vCPUs (AMD EPYC), summing to 7.1 min.", "Together these used 72 vCPU-hours."]}}